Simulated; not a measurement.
{"formula": "La2YSi2", "space_group": "P4/mbm", "property": "magnetic moments under pressure", "method": {"name": "r²SCAN, from cells of slightly less and more volume with the shape and atoms relaxed, at 0 K", "program": "dft", "known_error": "In our tests of r²SCAN on three strongly magnetic metals, the net moment's fall with pressure was within 12% of the measured one in two of them, but three times too small in YFe₂, and in 29 crystals whose d ln m/d ln V was 1 or more, another meta-GGA found no magnetic order in half, and typically differed by a factor of two in the rest."}, "caution": "The crystal's structure or ground state is in some doubt; see the notes after the results.", "values": {"log_moment_slope_with_log_volume": 1.45, "hydrostatic_bulk_modulus_GPa": 67.3}, "structure": {"cell": {"a": 7.717, "c": 4.545}, "sites": [["La", "4g", 0.1766, 0.6766, 0], ["Y", "2b", 0, 0, 0.5], ["Si", "4h", 0.3867, 0.8867, 0.5]], "relaxed_in": "r²SCAN", "starting_structure": "a guess, made by putting other elements into another crystal's structure, and relaxing or resizing it with learned potentials"}, "ground_state": {"method": "r²SCAN", "program": "dft", "energy_above_hull_meV_per_atom": 0, "magnetic_order": "ferromagnetic", "kind_of_order_is_decided_in_this_method": false}, "notes_on_the_results": {"notes": ["With 2% less and more volume (steps of 0.02 in ln V), and the shape and atoms relaxed, in the same magnetic order, the pressure changes by +1.40 and −1.30 GPa, which is a bulk modulus of 67.3 GPa. Each 1% of volume changes a by 0.33% and c by 0.34%.", "The integral of the spin density's size, which is 0.13 μB per atom, changes by −2.80% when squeezed and by +3.00% when stretched, so d ln m/d ln V is 1.45. The net moment changes by −0.016 and +0.017 μB per formula unit.", "The remaining notes are on the crystal's structure and ground state.", "The magnetic order is undecided, since the lowest states are too close to rank with confidence. DFT often gives a metal weak moments that the real one lacks, so this one's may not be real."]}, "run_times": {"this_property": ["r²SCAN relaxation in a fixed cell, 5 runs (10 atoms, 350 k-points, spin-polarised): from 14 s to 23 s (both of those: 2 steps) on 16 vCPUs, summing to 95 s."]}}